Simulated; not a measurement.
{"formula": "Ca6PdGe2", "space_group": "P-62m", "property": "magnetic ground state among collinear orders", "method": {"name": "r²SCAN", "program": "dft", "known_error": "On metals with no moment on V to Ni or in an f shell in our tests, it told rightly whether a magnet has a net moment or is an antiferromagnet in 4 of 7, gave moments to 7 of 18 that have no magnetic order, and made weak magnets' moments several times too large. Its competing phases and elements may have used any of our builds. Put on one zero, their energies agreed within 0.13 meV per atom in nine of ten, but about one magnetic run in fifty ended in another state."}, "notes": ["The moments are spins alone, and a site's is that within a sphere whose radius is about 0.4 of its atom's shortest bond.", "A label such as Ca1 counts that element's sites, in the structure's order.", "The polarisation is averaged over about 0.1 eV.", "r²SCAN can give a metal moments that are too large, or that the real one lacks, and can choose the wrong order."], "caution": "Some of these results are doubtful; see the notes after them.", "values": {"magnetic_order": "ferrimagnetic", "kind_of_order_is_decided_in_this_method": false, "net_moment_μB_per_formula_unit": 0.22, "magnetisation_T": 0.01, "site_moments_μB": {"Ca1": [0.05, -0.05]}, "spin_polarisation_at_fermi_level_percent": 0, "list_of_orders": [{"order": "parallel spins", "energy_meV_per_magnetic_atom": -4.5}, {"order": "no moments", "energy_meV_per_magnetic_atom": 33}]}, "structure": {"cell": {"a": 7.956, "c": 4.55}, "sites": [["Ca", "3f", 0.418, 0, 0], ["Ca", "3g", 0.7424, 0, 0.5], ["Pd", "1a", 0, 0, 0], ["Ge", "2d", "1/3", "2/3", 0.5]], "relaxed_in": "r²SCAN", "starting_structure": "a calculated one from the Open Quantum Materials Database"}, "ground_state": {"method": "r²SCAN", "program": "dft", "energy_above_hull_meV_per_atom": 104}, "notes_on_the_results": {"notes": ["By their coarse meshes of k-points, the list's energies can be several meV off.", "The magnetic order is undecided, since the lowest states are too close to rank with confidence. One of them has a net moment of 1.9 μB per formula unit, and the values are for another. Spins are parallel out to 4.14 Å, and opposed in all of the Ca1–Ca1 pairs at 4.55 Å and in none at 5.76 Å.", "No state is clearly lower than this one, of those found from seven collinear starts. The list's distances and energies, per magnetic atom, are from rougher runs with fewer k-points, on the structure relaxed from parallel spins. With the full k-points, and relaxed only where that promised a gain, the best other state whose large spins aren't parallel lies 33 meV per magnetic atom higher. One rougher run, whose opposed spins are slight within the atomic spheres, ended 1.4 meV per magnetic atom below parallel spins, and isn't counted among the other states. So parallel spins may lead by less or not at all. The atoms that count as magnetic here are half of the Ca."]}}